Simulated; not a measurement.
{"formula": "TlBr", "space_group": "Pm-3m", "property": "the elastic constants, and the bulk, shear and Young's moduli", "method": {"name": "small strains, starting from the crystal as relaxed in r²SCAN", "program": "our DFT code", "run_in": "r²SCAN", "as_run": ["Our DFT code strained the relaxed crystal, in r²SCAN."], "in_general": "The cell is strained slightly along each independent direction, its atoms are relaxed, and the elastic constants are read from the stresses, in the ground state's own method and magnetic order. The moduli are Hill's means for a dense polycrystal at 0 K. They say how a perfect crystal gives at first, and nothing of when it yields or breaks. Our DFT code, VASP or ABINIT gives the forces and stresses, and our own scripts fit the constants to them. Outside our DFT code they also relax the atoms, and they correct VASP's stress for its cutoff."}, "notes": ["Our DFT code strained the relaxed crystal, in r²SCAN."], "values": {"bulk_modulus_in_GPa": 25, "shear_modulus_in_GPa": 10, "Young's_modulus_in_GPa": 27}, "structure": {"cell": {"a": 3.997}, "sites": [["Tl", "1a", 0, 0, 0], ["Br", "1b", 0.5, 0.5, 0.5]], "relaxed_in": "r²SCAN", "starting_structure": "a measured one from the Crystallography Open Database"}, "notes_on_the_results": {"notes": ["Elastic constants in GPa (atoms relaxed under strains of about 1%): C₁₁ = 42.2, C₁₂ = 15.8, C₄₄ = 8.6.", "A polycrystal, by Hill's mean: bulk modulus 24.6 GPa, shear modulus 10.2 GPa, Young's modulus 27.0 GPa, Poisson's ratio 0.32."]}, "run_times": {"this_calculation": ["Our DFT code, r²SCAN relaxation in a fixed cell for the elastic constants, 2 runs (2 atoms, 250 k-points, 1 step): 3 s each on 4 vCPUs (Intel Xeon)."]}}